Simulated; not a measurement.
{"title": "The resistivity that dilute Ar adds to Rh", "method": "Plane-wave PAW DFT in our DFT code, at 570 eV with a Fermi–Dirac smearing of 0.1 eV. In a small cell of 64 sites, r²SCAN relaxed each defect from one or more shaken starts with no symmetry, and the lowest end was searched for lower electronic and magnetic states in each functional but LAK, which is run without spin, and only where r²SCAN finds no moment. A moment that gains under 0.01 eV is dropped. That form, and up to two within 0.2 eV of it, were then relaxed with their symmetry held in a large cell of 216 sites at the crystal's own lattice, which chose between them. The resistivity is that of a lone defect in the infinite metal, to all orders in the large cell's self-consistent potential (on 3×3×3 k-points), and is averaged over its equivalent sites and orientations. One at.% is one defect for each 100 of the crystal's atoms. PBEsol, RPBE and LAK take the same structure, scaled to their own volume of the crystal. It's the cold, dilute limit, with no phonons, clusters or Kondo effect, and with no spin–orbit coupling unless that is named.", "our tests": "In our r²SCAN tests on about ten symmetric defects in six good metals, a denser mesh or a smearing of 0.04 eV changed the resistivity by at most 2%, and a cell of half the size by at most 4% (or 5% for one very weak scatterer). On 28 impurities' places, about twice as many fresh starts of the same kinds found nothing lower by more than about 0.01 eV, but other kinds of start often did. The functionals' spread is no bound on the error. Where H, B, C, N, O, F, P, S, Cl or Ar stands for a host atom, it was also searched from farther off that site. That found a lower form or pair at about one site in five, as their records say. Other guests had that search only in a few roomy hosts. About 600 of the searched sites also had a wider search in VASP, which led to a still lower form or pair at about 4% of them, so some of the rest probably have one too.", "lab check": "This method passed its lab check on elemental metals. The main method differed from the measured residual resistivities of 67 solutes and vacancies, in 12 elemental metals, by 30% on average, where our limit for passing is 35%. The 6 vacancies were off by a factor of 1.6 on average (5 too high), and the 12 solutes in cobalt by a factor of 1.6 on average (11 too low). The worst was a magnetic solute, too low by a factor of 4.9 in r²SCAN, but within a quarter in three other functionals. The main method differed from 6 less certain values, among them Ru's only two, by a factor of 2.3 on average. We found no measurement for Rh, Ir or a compound.", "host": {"formula": "Rh", "structure": "fcc", "space group": "Fm-3m (225)", "a, b and c in r²SCAN, Å": [3.802, 3.802, 3.802]}, "defects": [{"defect": "Ar on the Rh site", "the added resistivity in the dilute limit, in µΩ·cm per at.%, as a mean over directions": {"r²SCAN": 3.99, "PBEsol": 4.11, "RPBE": 4.05, "LAK": 3.87}, "the methods' range, as % of their mean": 6, "that resistivity from the small cell, in r²SCAN": {"relaxed": 3.99, "with the host's atoms left on their sites": 3.62}, "the relaxed defect, in r²SCAN": {"nearest atoms' distances from it, Å (and those of their sites in the perfect crystal)": ["12 Rh at 2.77 (2.69)"], "largest move of a host atom, Å": 0.08, "swelling of the crystal at a fixed number of sites, Å³, from the stress": 7.8, "Bader charge, e": -0.1}, "search": {"starts": 2, "of which ended in this form": 2}}], "series": ["The resistivity of Ar in place of an atom in conductors for wiring", "The resistivity of foreign atoms on the Rh site of Rh"], "structures, in r²SCAN": {"crystal": {"primitive vectors, Å": [[0.0, 1.9011, 1.9011], [1.9011, 0.0, 1.9011], [1.9011, 1.9011, 0.0]], "atoms, Å": ["Rh 0 0 0"], "supercell, in primitive vectors": [[6, 0, 0], [0, 6, 0], [0, 0, 6]]}, "Ar on the Rh site": {"place in the crystal, Å": [0.0, 0.0, 0.0], "nearest atoms, from there": ["Ar 0 0 0", "Rh 1.96 1.96 0", "Rh -1.96 -1.96 0", "Rh 1.96 0 1.96", "Rh 0 -1.96 1.96", "Rh -1.96 0 -1.96", "Rh 0 1.96 -1.96", "Rh 0 1.96 1.96", "Rh -1.96 0 1.96", "Rh -1.96 1.96 0", "Rh 0 -1.96 -1.96", "Rh 1.96 0 -1.96", "Rh 1.96 -1.96 0", "Rh 0 0 3.781", "Rh 0 3.781 0", "Rh -3.781 0 0", "Rh 3.781 0 0", "Rh 0 -3.781 0", "Rh 0 0 -3.781"]}}, "run_times": ["r²SCAN relaxation of the perfect crystal in our DFT code (1 atoms): 4 s on 8 vCPUs (AMD EPYC).", "r²SCAN relaxations from several starts, without symmetry, in our DFT code (64 atoms): 634 s on 16 vCPUs (AMD EPYC).", "r²SCAN search for lower electronic states in our DFT code (64 atoms): 399 s on 16 vCPUs (AMD EPYC).", "PBEsol stresses of the perfect crystal, for its volume, in our DFT code (1 atoms): 6 s on 8 vCPUs (AMD EPYC).", "PBEsol search for lower electronic states in our DFT code (64 atoms): 196 s on 16 vCPUs (AMD EPYC).", "RPBE stresses of the perfect crystal, for its volume, in our DFT code (1 atoms): 6 s on 8 vCPUs (AMD EPYC).", "RPBE search for lower electronic states in our DFT code (64 atoms): 180 s on 16 vCPUs (AMD EPYC).", "r²SCAN relaxation in our DFT code (216 atoms): 95 s on 16 vCPUs (AMD EPYC).", "r²SCAN residual resistivity in our DFT code, 3 runs (64 to 216 atoms): 37 to 359 s each on 16 vCPUs (AMD EPYC).", "PBEsol residual resistivity in our DFT code (216 atoms): 278 s on 16 vCPUs (AMD EPYC).", "RPBE residual resistivity in our DFT code (216 atoms): 287 s on 16 vCPUs (AMD EPYC).", "LAK stresses of the perfect crystal, for its volume, in our DFT code (1 atoms): 7 s on 8 vCPUs (AMD EPYC).", "LAK residual resistivity in our DFT code (216 atoms): 248 s on 16 vCPUs (AMD EPYC).", "r²SCAN single point on the perfect supercell in our DFT code, 2 runs (64 to 216 atoms): 8 to 33 s each on 16 vCPUs (AMD EPYC).", "PBEsol single point on the perfect supercell in our DFT code (216 atoms): 31 s on 16 vCPUs (AMD EPYC).", "RPBE single point on the perfect supercell in our DFT code (216 atoms): 27 s on 16 vCPUs (AMD EPYC).", "r²SCAN stresses of the perfect crystal, for its volume, in our DFT code (1 atoms): 9 s on 8 vCPUs (AMD EPYC)."]}